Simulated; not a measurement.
{"formula": "Ba3YMo2O9", "space_group": "C2/m", "property": "effective masses", "method": {"name": "r²SCAN+U without spin–orbit coupling or phonons, as the bare bands' conductivity masses, averaged over each edge's carriers at 300 K", "program": "The DFT code and BoltzTraP2 26.3.1"}, "notes": ["A carrier's mass is the harmonic mean over directions.", "The distance to the next band is the least at one k-point, among the states within 0.1 eV of the edge.", "The moments are held in their order, which a real crystal may have lost at 300 K. Another order, even of nearly the same energy, can halve or double a heavy mass.", "Values are capped at 50 mₑ. A heavier mass is only rough, and the interpolation's noise can make it far too light.", "These masses can depend strongly on the U, and with the same U two codes differed by a quarter in one of our tests. Real carriers in such a crystal may hop as small polarons, which are left out.", "The remaining notes are on the crystal's structure and ground state.", "A U works against bonds between atoms of Mo or W, and favours moments in their place. There are such bonds in this crystal, whose energy above the hull may therefore be much too high, unless the competing phases have them too.", "The gap in r²SCAN+U may be too narrow, but a U on Mo or W can also open a gap in a crystal that is really a metal.", "r²SCAN+U can choose the wrong magnetic order, or give one to a crystal that really has none.", "With a U, an order of the d orbitals can distort a crystal far more than it really does."], "caution": "Some of these results are doubtful; see the notes after them.", "values": {"electron_mass_mₑ": 3.9, "electron_masses_by_direction_mₑ": {"along b": 2.4, "along a": 3.0, "along c": "over 50"}, "electron_density_of_states_mass_mₑ": 5.2, "effective_density_of_conduction_states_at_300_K_per_cm3": 3e+20, "distance_to_the_next_conduction_band_of_its_spin_eV": 0.0, "hole_mass_mₑ": 10, "hole_masses_by_direction_mₑ": {"along b": 5.1, "along a": 10, "along c": "over 50"}, "hole_density_of_states_mass_mₑ": 7.7, "effective_density_of_valence_states_at_300_K_per_cm3": 5.3e+20, "distance_to_the_next_valence_band_of_its_spin_eV": 0.0}, "structure": {"cell": {"a": 10.409, "b": 5.952, "c": 14.449, "beta": 90.11}, "sites": [["Ba", "4i", 0.0025, 0, 0.2527], ["Ba", "4i", 0.3323, 0, 0.5976], ["Ba", "4i", 0.3324, 0, 0.8993], ["Y", "2a", 0, 0, 0], ["Y", "2c", 0, 0, 0.5], ["Mo", "4i", 0.3335, 0, 0.3366], ["Mo", "4i", 0.3342, 0, 0.1614], ["O", "4i", 0.1711, 0, 0.4095], ["O", "4i", 0.175, 0, 0.0901], ["O", "4i", 0.4923, 0, 0.2425], ["O", "8j", 0.0861, 0.2633, 0.5904], ["O", "8j", 0.0901, 0.262, 0.9114], ["O", "8j", 0.2472, 0.2646, 0.7542]], "relaxed_in": "r²SCAN+U (U = 2.7 eV on Mo)", "starting_structure": "a guess, made by putting other elements into another crystal's structure, and relaxing or resizing it with learned potentials"}, "ground_state": {"method": "r²SCAN+U", "program": "dft", "energy_above_hull_meV_per_atom": 40, "magnetic_order": "antiferromagnetic"}, "notes_on_the_results": {"notes": ["Electrons: 2.35 mₑ along b, 2.99 along a and over 2700 along c, with a harmonic mean of 3.95. Their density-of-states mass, with all bands and valleys, is 5.20 mₑ. At the edge's own wavevector, the next band of its spin lies 0.01 eV higher. Among the states within 0.1 eV of the edge, that vertical distance falls to zero.", "Holes: 5.09 mₑ along b, 10.1 along a and 490 along c, with a harmonic mean of 10.1. Their density-of-states mass, with all bands and valleys, is 7.69 mₑ. At the edge's own wavevector, the next band of its spin lies 0.15 eV lower. Among the states within 0.1 eV of the edge, that vertical distance falls to zero.", "The magnetic cell is twice as large as the crystal's primitive cell. That folds the bands, so the next band can be the same one, brought from another wavevector.", "A check of the slopes at some points suggests that the interpolation makes the holes about 8% too heavy.", "The remaining notes are on the crystal's structure and ground state.", "The crystal's structure is within 0.1 Å of space group P-3m1.", "The crystal's relaxation began in space group P6_3/mmc with 30 atoms in the primitive cell, and didn't keep that symmetry."], "on_the_method": {"known_error": "We have no test on magnets or on bands as narrow as its electrons' and holes', whose masses depend strongly on the functional and the U, and whose real carriers often hop as small polarons."}}, "run_times": {"this_property": ["r²SCAN+U single point with band energies, 8 runs (60 atoms, 60 k-points, spin-polarised): from 59 s (bands at 22 k-points) to 9.4 min (bands at 135 k-points) on 16 vCPUs, summing to 45 min.", "BoltzTraP2, band interpolation and Boltzmann transport (60 atoms, 26 bands, 335 irreducible k-points): 6 s on 4 vCPUs (AMD EPYC).", "Together these used 12 vCPU-hours."]}}